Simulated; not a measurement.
{"formula": "Rb3Mo2Cl9", "space_group": "P6_3/mmc", "property": "lattice thermal conductivity", "of": {"temperature_K": 300}, "method": {"name": "the phonons' Boltzmann equation with three-phonon, four-phonon and isotope scattering but none by spins, and wave-like tunnelling between branches, on forces from r²SCAN+U+rVV10", "program": "The DFT code, phono3py 4.13 and FourPhonon 1.3, with our own scripts for the force constants", "known_error": "In our tests near 300 K, some in PBEsol, crystals that were too anharmonic for this method or had imaginary modes came out at 0.3 to 4 times the measured value."}, "notes": ["An element's sites are numbered in the order in which the structure lists them.", "Wavevectors q are in the reciprocal axes of the conventional cell.", "The remaining notes are on the crystal's structure and ground state.", "r²SCAN+U+rVV10 can choose the wrong magnetic order, or give one to a crystal that really has none."], "caution": "Some of these results are doubtful; see the notes after them.", "values": {"conductivity_W_per_m_K": null}, "structure": {"cell": {"a": 7.033, "c": 17.808}, "sites": [["Rb", "2b", 0, 0, 0.25], ["Rb", "4f", "1/3", "2/3", 0.0692], ["Mo", "4f", "1/3", "2/3", 0.6617], ["Cl", "6h", 0.5024, 1.0048, 0.25], ["Cl", "12k", 0.1689, 0.3378, 0.5875]], "relaxed_in": "r²SCAN+U+rVV10 (U = 2.7 eV on Mo)", "starting_structure": "a measured one from the Crystallography Open Database"}, "ground_state": {"method": "r²SCAN+U+rVV10", "program": "dft", "energy_above_hull_meV_per_atom": 0, "magnetic_order": "antiferromagnetic"}, "notes_on_the_results": {"notes": ["The conductivity isn't settled, since at 300 K the calculated widths of its phonons are on average 8.3% of their frequencies, and we trust this perturbation theory only up to 8%. The fitted force constants give no imaginary phonon.", "The solution itself came to 0.42 W/(m K), as a mean over directions. That and the figures below may be far off, and count as no values. In our tests, crystals that were too anharmonic mostly came out at 0.4 to 0.9 times their measured conductivities, but CuI at 4 times. The force constants were fitted to the forces in 22 randomly displaced supercells, with Born charges found by perturbation theory with PBEsol+U, on the crystal as relaxed in that, with a U of 4.38 eV on Mo.", "By direction, the solution came to 0.41 W/(m K) in the plane of a and b, and 0.43 along c.", "The forces are those of the antiferromagnetic state that was calculated, at 0 K. Its spins then have less symmetry than the crystal, so the fit averages the force constants over their domains, and misses the harmonic forces by 0.4%. Heat that the spins carry is left out, and so is their scattering of phonons. That scattering would lower the lattice's part, above all where the spins are disordered. In our test at 300 K, MnF₂, MnO and MnTe, and NiO and Fe₂O₃ with a U, came out at 0.7 to 1.4 times their measured conductivities, but Cr₂O₃ at 3.4 times.", "The heat capacity is 1.44 MJ/(m³ K). In displacements as large as classical thermal motion's, the cubic forces are 22% of the harmonic ones. The strongest bonds set that figure, which says little of a loosely held atom. Over all the modes, most of which carry little heat, the phonons' widths are on average 8.3% of their frequencies. Four-phonon collisions make 23% of the scattering of those that carry the heat.", "Half of the heat is carried by phonons below 27 cm⁻¹, and nine tenths below 149, in a spectrum that reaches 352 and whose widest gap runs from 204 to 238. Half is carried by free paths of over 4.9 nm, in modes that hold 0.91% of the heat capacity. Half is carried by phonons that are faster than 1.5 km/s, and half by those that live longer than 3.3 ps. These medians follow whichever modes still carry the heat, so more scattering can raise them.", "By frequency, in steps of 50 cm⁻¹ from zero, the shares of the heat are 79, 9, 2, 1, 2 and 2%, with 4% above 300. By branch, counted from the lowest at each wavevector, the first 6 carry 16, 20, 13, 7, 11 and 5%, and the other 78 together 28%.", "These are the 8 modes with the largest shares of the heat on this mesh of 243 wavevectors, each with its number of equivalent wavevectors, its frequency, speed and lifetime, and their joint share: branch 3 at q = (1/9, 0, 0), ×6, 20 cm⁻¹, 3.2 km/s, 9.6 ps, 8.5%; branch 2 at q = (1/9, 0, 1/3), ×12, 17 cm⁻¹, 1.8 km/s, 11 ps, 6.2%; branch 2 at q = (1/9, 0, 0), ×6, 11 cm⁻¹, 1.8 km/s, 16 ps, 4.3%; branch 5 at q = (1/9, 0, 1/3), ×12, 23 cm⁻¹, 2.5 km/s, 3.9 ps, 4.2%; branch 1 at q = (1/9, 1/9, 1/3), ×12, 20 cm⁻¹, 2.0 km/s, 6.8 ps, 3.4%; branch 1 at q = (1/9, 0, 1/3), ×12, 13 cm⁻¹, 1.6 km/s, 7.0 ps, 3.1%; branch 5 at q = (0, 0, 1/3), ×2, 19 cm⁻¹, 2.9 km/s, 8.2 ps, 2.5%; branch 1 at q = (2/9, 0, 1/3), ×12, 21 cm⁻¹, 2.0 km/s, 5.0 ps, 2.4%. The modes nearest Γ also stand for the longer waves that the mesh misses, so their shares, and those of the lowest frequencies, depend on the mesh. The four-phonon rates are sampled at random, so the lifetime and share of a mode that is scattered mostly that way can be far off.", "It would be 22% higher without four-phonon scattering, 3% higher with one isotope of each element, and 1% lower by relaxation times, which treat every collision as resisting the flow. Tunnelling between modes gives 37% of it, or 0.16 W/(m K), which is left out of the shares of the heat above. Our own correction for the longest sound waves, which phono3py's mesh samples poorly, gives 8% of the conductivity. In grains of 100 nm, whose walls scatter every phonon, it is 0.39 W/(m K), or 93% as much. That includes 0.16 W/(m K) of tunnelling, which was calculated again with the walls' scattering added to the modes' widths. Of the heat in those grains, tunnelling aside, half is carried below 29 cm⁻¹ and nine tenths below 162, and the lowest three branches carry 47%. With tunnelling, the conductivity within such a grain is 0.38 W/(m K) along a, 0.38 along b and 0.41 along c. Tunnelling isn't calculated again for the mean values without four-phonon scattering and with one isotope of each element, but is held at 0.16 W/(m K).", "By the fitted force constants, the lowest optical mode at Γ is 20 cm⁻¹, moving the atoms mostly perpendicular to c, with 47% of its kinetic energy on Cl (42% on Cl2), 42% on Rb (42% on Rb2) and 11% on Mo; and the lowest mode of the waves that double the cell, at A, is 10 cm⁻¹, moving the atoms mostly perpendicular to c, with 43% of its kinetic energy on Cl (31% on Cl2 and 12% on Cl1), 35% on Rb (26% on Rb2) and 22% on Mo. Under 40 cm⁻¹ the fit can be off by tens of cm⁻¹, and can hide a weak instability. A mode can be low because its atoms are heavy, so these shares needn't show which atom is held most loosely.", "At 300 K its phonons are strongly damped. Heat then also shifts their frequencies, which is left out, and can change the value by a third or more.", "A separate calculation of its harmonic spectrum, by frozen waves, found no imaginary mode at its own wavevectors.", "The remaining notes are on the crystal's structure and ground state.", "A U works against bonds between atoms of Mo or W, and favours moments in their place. In this crystal, atoms of Mo or W have moments, and their polyhedra share edges or faces. Not all such neighbours really bond. But if these do, their moments, their couplings and the gap may be false, and a form with shorter bonds may be more stable.", "The gap in r²SCAN+U+rVV10 may be too narrow, but a U on Mo or W can also open a gap in a crystal that is really a metal."]}, "run_times": {"this_property": ["Drawing of randomly displaced supercells: 3 s on 4 vCPUs (AMD EPYC).", "r²SCAN+U+rVV10 single point, 26 runs (spin-polarised): from 46 s (168 atoms, 1 k-point) to 4.3 min (280 atoms, 2 k-points) on 16 vCPUs (AMD EPYC), summing to 51 min.", "PBEsol+U single point, 2 runs (56 atoms, spin-polarised): 18 s (8 k-points) and 40 s (30 k-points) on 16 vCPUs (AMD EPYC).", "PBEsol+U relaxation (56 atoms, 8 k-points, spin-polarised, 6 steps): 28 s on 16 vCPUs (AMD EPYC).", "PBEsol+U single point with band energies, 2 runs (56 atoms, 30 k-points, spin-polarised): 91 s (bands at 29 k-points) and 92 s (bands at 28 k-points) on 16 vCPUs (AMD EPYC).", "PBEsol+U DFPT permittivity and Born charges with their ground state (56 atoms, 8 k-points, further k-points of its own for the field's response, spin-polarised): 2.8 min on 16 vCPUs (AMD EPYC).", "phono3py and FourPhonon, phonon Boltzmann transport with three-phonon scattering and randomly sampled four-phonon processes, after a fit of force constants to given forces (28 atoms, 243 three-phonon q-points): 3.7 min on 16 vCPUs (AMD EPYC).", "Together these used 16 vCPU-hours."]}}